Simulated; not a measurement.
{"formula": "BaBi2O6", "space_group": "P-31m", "property": "point defect", "of": {"defect": "Bi on Ba's site"}, "method": {"name": "DD-RSH-CAM supercell at one k-point, with the atoms held where r²SCAN left them after a search in PBEsol, and corrected for its size", "program": "VASP 6.6.1, with our DFT code for the band gap and the permittivities, and pydefect 0.10.1 for the correction", "known_error": "This sort of defect wasn't checked systematically, but donors' levels deeper than 0.1 eV were 0.4 eV from measured ones on average, and anion vacancies' 0.2 eV."}, "notes": ["Charges from +3 to +1 were calculated, in a supercell of 54 atoms whose images lie 9.7 Å apart. There, at one mean-value k-point, away from Γ, VASP relaxed nine defect structures with PBEsol, and then, with r²SCAN, the best at each charge that the defect held. A relaxation stops, often at its first step in the second functional, once it is predicted to gain under 4 meV more in the first or 8 meV in the second, and that gain is counted. One that runs out of steps may have up to 50 meV left. The size correction (after Kumagai and Oba) uses a static permittivity of 8.3 to 13.0 by axis.", "Only the nearest neighbours are listed, so longer bonds may be left out.", "In our tests on nine oxides of Zn, Cd or main-group metals, DD-RSH-CAM's gap was always wider than the measured one, by 0.7 eV on average. So this gap may be too wide, and levels may lie nearer one edge or both than is given.", "The remaining notes are on the crystal's structure and ground state.", "The gap in r²SCAN is typically 20 to 30% too narrow, by our tests."], "caution": "Some of these results are doubtful; see the notes after them.", "structure": {"cell": {"a": 5.606, "c": 5.779}, "sites": [["Ba", "1a", 0, 0, 0], ["Bi", "2d", "1/3", "2/3", 0.5], ["O", "6k", 0.3805, 0, 0.295]], "relaxed_in": "r²SCAN", "starting_structure": "a calculated one, made by putting other elements into a structure from the Materials Project or the Crystallography Open Database and relaxing it with the learned potential PET-OMat"}, "values": {"host_band_gap_eV": 4.19, "stable_charges": [1, 0], "further_charges_may_be_stable": true, "transition_levels": [{"charges": "+1/0", "above_valence_band_eV": null, "below_conduction_band_eV": null}]}, "ground_state": {"method": "r²SCAN", "program": "our DFT code", "energy_above_hull_meV_per_atom": 0, "magnetic_order": "none"}, "notes_on_the_results": {"notes": ["VASP then ran DD-RSH-CAM on three of the defect's structures and on the perfect cell, with the atoms held. Those are the states that were stable in r²SCAN or might become so, and the hybrid hasn't tested any other charge. The valence-band top is the perfect cell's highest level, moved by r²SCAN's step from its k-point to the true top, and the gap of 4.2 eV is DD-RSH-CAM's by our DFT code. These values leave out spin–orbit coupling, which widens the ground state's gap by 0.03 eV. DD-RSH-CAM's share of exact exchange falls from 100% at short range to 25% at long range, which is the inverse of the crystal's electronic permittivity, and is half way between at 0.4 Å.", "A charge of +2 or +3 isn't counted, since its last carriers may belong to the host, and stay near the defect only in so small a cell. But it may be a real state of the defect.", "As the Fermi level rises through the gap, the defect's charge seems to go from +3 to +2, then +1, then 0. (+3/+2) isn't settled, and came out 0.77 eV above the valence-band top and 3.41 eV below the conduction-band bottom. (+2/+1) isn't settled, and came out 1.04 eV above the valence-band top and 3.14 eV below the conduction-band bottom. (+1/0) isn't settled: at a charge of 0, the search for a trapped electron found only one that has at most a quarter of its orbital on any one atom, and whose depth this method can't give. Such a carrier can still be a small polaron that one atom shares with its neighbours. By r²SCAN or r²SCAN+rVV10, with the self-interaction taken out, most that we examined had over two thirds of their orbital on seven atoms. It isn't known whether the defect can turn negative.", "Counting from the valence-band top, the study from r²SCAN's energies, in HSE06's gap of 2.8 eV, has (+1/0) not settled.", "At a charge of +3, it has 6 O at 2.41 to 2.45 Å, where Ba had 6 O at 2.73 Å. At a charge of +2, with one unpaired electron and 60% of the atoms' spin on six O, it has 6 O at 2.48 to 2.52 Å, where Ba had 6 O at 2.73 Å. At a charge of +1, it has 6 O at 2.50 to 2.55 Å, where Ba had 6 O at 2.73 Å.", "At a charge of +3, DD-RSH-CAM leaves a force of 1.4 eV/Å, net of any in the perfect cell, on an atom, so that state might gain up to some tenths of an eV by relaxing.", "The remaining notes are on the crystal's structure and ground state.", "Learned potentials relaxed some other structures of this formula and put them higher, and DFT didn't calculate them, so one may still be lower."]}, "run_times": {"this_property": ["Our DFT code, r²SCAN DFPT permittivity and Born charges with their ground state (9 atoms, 5×5×5 k-mesh, further k-points of its own for the field's response): 10 s on 16 vCPUs (AMD EPYC).", "Our DFT code, RPA@r²SCAN dielectric matrix at one q-point with its ground state (9 atoms, 3 k-points, 656 empty bands, 150 eV screening cutoff): 9 s on 16 vCPUs (AMD EPYC).", "Our DFT code, DD-RSH-CAM single point (9 atoms, 4×4×4 k-mesh): 13 s on 16 vCPUs (AMD EPYC).", "Our DFT code, DD-RSH-CAM's screened stand-in single point with band energies (9 atoms, 4×4×4 k-mesh, bands at 2 k-points): 24 s on 16 vCPUs (AMD EPYC).", "Our DFT code, HSE06 single point with band energies (9 atoms, 4×4×4 k-mesh, bands at 2 k-points): 25 s on 16 vCPUs (AMD EPYC).", "Our DFT code, r²SCAN single point with band energies (9 atoms, 5×5×5 k-mesh, bands at 4 k-points): 10 s on 4 vCPUs (AMD EPYC).", "Our DFT code, r²SCAN DFPT Γ-point phonons, permittivity and Born charges with their ground state (9 atoms, 5×5×5 k-mesh, further k-points of its own for the field's response): 27 s on 16 vCPUs (AMD EPYC).", "pydefect, finite-size charge corrections, 19 runs: 2 to 4 s each on 4 vCPUs, summing to 41 s.", "Its runs, timed or not, include those on the perfect crystal, and the semilocal search for the defect's structures."]}}